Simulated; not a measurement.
{"reaction": "[Cu(C₂H₃N₃)(OH)] + C₂H₂N₃⁻ ⇌ [Cu(C₂H₂N₃)₂]⁻ + H₂O", "what": "Binding of C₂H₂N₃⁻, to give Cu(I) with 2 × 1,2,4-triazole, at a net charge of −1", "ligand": {"name": "1,2,4-triazole", "as_a_neutral_molecule": "C₂H₃N₃", "SMILES_without_its_movable_protons,_and_with_its_donors_numbered": "c1[n:3]c[n-:1][n:2]1"}, "about": "An equilibrium in water at 25 °C and infinite dilution, of the sort that decides what wet etches, cleans and polishes dissolve and keep in solution. A complex here has one central atom, and is given in its lowest form found, with whatever number of bound waters that has. Ions and ligands are crossed to fill series, so many of these species would really precipitate, polymerise or react further, or form too slowly to be seen, and none of that is considered.", "series": ["Binding of C₂H₂N₃⁻, to give M(I) with 2 × 1,2,4-triazole, at a net charge of −1", "Binding of L, with a charge of −1, to give Cu(I) with 2 × L, at a net charge of −1", "Binding of C₂H₂N₃⁻, to give Cu(I) with n × 1,2,4-triazole, at a net charge of +1 − n"], "method": {"solvent": "There are two models of the water, both inside a continuum. The fuller one gives each solute 12 explicit outer waters, beyond any that are bound to its centre. The other has no outer waters. The continuum has no hydrogen bonds, and hydrates small or highly charged ions too weakly, so without outer waters a reaction that neutralises charge is often too favourable by many powers of ten.", "structures": "The learned potential OrbMol-v2, with a cheap continuum and corrections from DFT, searched the number of bound waters, the donors, the protons' places, the shape and the conformation. The lowest forms were then relaxed in B3LYP-D4 by PySCF, in C-PCM water with SMD's radii, with def2-SVP on H to F, def2-TZVP on heavier atoms (less the main groups' f functions), and diffuse functions on N, chalcogens and halogens. They were ranked by their free energy in ωB97M-V, the main method, less 8 kJ/mol for each bound water, which is our estimate of its gain from outer waters. The lowest was given outer waters, as were any close second and any likely form with one or two more bound waters, which may last only among outer ones. The lowest of those was then taken, by that method and the potential's vibrations, or by DFT's own where those were in doubt. It's used in every method. The model with no outer waters uses the form from which that cluster was begun, which needn't be its own lowest. Except under its clusters, a species is described below as it is with no outer waters.", "outer_waters": "The learned potential searched about 250 arrangements of the outer waters on that form, and B3LYP-D4 relaxed the whole of the likeliest cluster in which the solute keeps its protons and ligands. Its vibrations are from one-sided differences of DFT's forces, less the potential's estimate of their anharmonic error. A solute X has the chemical potential of X(H₂O)₁₂, less that of (H₂O)₁₂ at a twelfth of the liquid's concentration. One minimum so stands for the liquid's many arrangements. Bound waters may come off as it relaxes, which leaves more than 12 outer ones, and those further ones are subtracted at water's own chemical potential. The solute's conformation isn't searched again among the waters, so it may keep an inner hydrogen bond that they would really open. A free ligand, or an ion with only water's ligands, usually has the mean of two or three independent searches. Any CCSD(T) value with outer waters is ωB97M-V's, plus what CCSD(T) changes in the reaction without them, in which each proton is for this counted as H₃O⁺ less H₂O. There is none if a species has another form among the waters.", "free_energies": "All methods share the terms for nuclear motion: a rigid rotor with B3LYP-D4's unscaled harmonic vibrations, from differences of its forces, with Grimme's free-rotor entropy for modes under about 100 cm⁻¹. Small imaginary wavenumbers, which waters' nearly free turns often give, count as real. The terms include the spin's multiplicity and the symmetry number, which for a complex and its clusters is that of its donors on the nearest ideal polyhedron, halved if it's chiral and its ligand isn't. A linear complex has the whole molecule's, if that is larger. Other forms, conformers and orbital degeneracy aren't counted. Solutes are at 1 mol/L, and water is the pure liquid.", "energies": "Final energies are single points by PySCF, in the def2-TZVPD basis with density fitting, in SMD's continuum of water at 25 °C, with SMD18's radii for Br and I and at least 2 Å for each metal. Elements past Kr have def2's scalar-relativistic core potentials, and there is no other relativity, no spin–orbit coupling and no counterpoise correction. The second continuum is C-PCM, with 1.2 times the van der Waals radii (1.32 Å for H, and at least 2.4 Å for metals) and no surface tensions. The values in a vacuum are on the same structures. There most ions with two or more negative charges don't bind their last electrons, which only the basis holds in. CCSD(T) is a composite estimate of its basis limit in a vacuum, with ωB97M-V's solvation energy added: Hartree–Fock in quadruple zeta, MP2's correlation extrapolated from triple and quadruple zeta (both by PySCF), and Psi4's DLPNO-CCSD(T) less its local MP2 in triple zeta, with its normal cut-offs, but for a tight one on pairs and looser ones on triples. The bases are jun-cc-pV(n+d)Z for H, B to F and Al to Cl, cc-pwCVnZ for the d block, and aug-cc-pwCVnZ less its highest diffuse shell for the heavier p block, with core potentials from Cu on. The d block's outer cores and the heavier p block's d shells are correlated, and other cores are frozen. On 14 small reactions of ours, the local approximation was 0.014 eV (0.6% of their mean size) from canonical CCSD(T) on average, and at most 0.04 eV (3%), and bound every complex a little too weakly.", "water": "With outer waters, a water molecule's chemical potential is the step from (H₂O)₁₂ to (H₂O)₁₃, by the means of about 16 searches of each. Without them, it's that of one molecule in the continuum, at 55.34 mol/L.", "properties": "Charges, spins and Wiberg's bond orders are of ωB97M-V's orbitals in SMD, in intrinsic atomic orbitals that are built on the free atoms' Hartree–Fock orbitals. The frontier levels are that calculation's too, where the lowest empty one is often a diffuse state, and the dipole is about the centre of mass.", "tests": "Of 464 species that were searched again with twice the starts, 13 came out over 14 kJ/mol lower with outer waters, which is 2.5 powers of ten in a constant, and 13 as much higher. The largest fall was 25 kJ/mol. Of 925 searches of outer waters on ions that had several, 1 ended over 25 kJ/mol above their middle one, or the lower of two. Such a stray is left out, but wouldn't be noticed in a complex with a ligand, which nearly always has only one. In 189 reactions with no outer waters, ωB97M-V/def2-QZVPPD was 2.9 kJ/mol from the main method on average (4.2% of their free energies' mean size). In 189 reactions with no outer waters, ωB97M-V by Psi4 was 0.9 kJ/mol from the main method on average (1.3% of their free energies' mean size).", "runs": "The runs below include those on rival forms, whose warnings needn't apply to the forms that are used."}, "results": [{"model": "with 12 outer waters", "equation": "[Cu(C₂H₃N₃)(OH)] + C₂H₂N₃⁻ ⇌ [Cu(C₂H₂N₃)₂]⁻ + H₂O", "known_error": "Against 553 binding constants that were measured, or follow from measured constants, ωB97M-V's values with 12 outer waters were 2.5 powers of ten off on average (50% of their mean size), with a mean error of +1.8. The other methods' average misses were: PBE0-D3(BJ) 3.3, r²SCAN-D4 2.9, CCSD(T) 2.5 (on 131). Between like-charged cases that differ only in the ion or the ligand, the 2741 changes were off by 67% of their measured mean size, and 92% of the 1754 of a power of ten or more had the right sign. Within one oxidation state, the 2708 changes were off by 67% of their measured mean size, and 92% of the 1736 of a power of ten or more had the right sign. The check of ωB97M-V, whose marks were 2 powers of ten, 50% and 85%, was missed. For the 270 with a ligand that we class, like this one, as binding by one donor, the mean error was +0.3, with a standard deviation of 1.9. For the 16 with this case's charges, the mean error was −0.1, with a standard deviation of 2.0. For the 5 with this ion, the mean error was −1.1, with a standard deviation of 1.3. Too few have this ligand to give an error for those.", "scatter": "Independent searches of one solute's outer waters scatter by about 6 kJ/mol, which here is a standard deviation of about 1.5 in the value.", "log₁₀ K of binding": {"ωB97M-V": 9.7, "PBE0-D3(BJ)": 10.3, "r²SCAN-D4": 9.4, "CCSD(T)": 10.1}, "agreement": "The 4 methods agree in sign, and span 0.9, or 9% of ωB97M-V's value. They share the structures and the model of the water, whose errors aren't in that spread."}, {"model": "with no outer waters", "equation": "[Cu(C₂H₃N₃)(OH)] + C₂H₂N₃⁻ ⇌ [Cu(C₂H₂N₃)₂]⁻ + H₂O", "known_error": "Against 553 binding constants that were measured, or follow from measured constants, ωB97M-V's values with no outer waters were 9.3 powers of ten off on average (185% of their mean size), with a mean error of +9.3. The other methods' average misses were: PBE0-D3(BJ) 10.0, r²SCAN-D4 10.1, LC-ωPBE-D3(BJ) 10.4, CCSD(T) 9.1 (on 188). Between like-charged cases that differ only in the ion or the ligand, the 2741 changes were off by 121% of their measured mean size, and 93% of the 1754 of a power of ten or more had the right sign. Within one oxidation state, the 2708 changes were off by 120% of their measured mean size, and 93% of the 1736 of a power of ten or more had the right sign. The check of ωB97M-V, whose marks were 2 powers of ten, 50% and 85%, was missed. For the 270 with a ligand that we class, like this one, as binding by one donor, the mean error was +6.9, with a standard deviation of 5.1. For the 16 with this case's charges, the mean error was +8.7, with a standard deviation of 4.2. For the 5 with this ion, the mean error was +1.9, with a standard deviation of 2.8. Too few have this ligand to give an error for those.", "log₁₀ K of binding": {"ωB97M-V": 10.7, "PBE0-D3(BJ)": 11.3, "r²SCAN-D4": 11.0, "LC-ωPBE-D3(BJ)": 10.7, "CCSD(T)": 11.2}, "agreement": "The 5 methods agree in sign, and span 0.6, or 6% of ωB97M-V's value. They share the structures and the model of the water, whose errors aren't in that spread.", "in_another_continuum": {"ωB97M-V in C-PCM": 12.0}}], "free_energy's_parts_kJ_per_mol": {"ωB97M-V energy in a vacuum": -205.6, "ωB97M-V SMD solvation": 127.8, "B3LYP-D4 nuclear motion, with spin and symmetry": 16.5, "total with no outer waters": -61.3, "ωB97M-V change to the model with outer waters": 6.1, "total with 12 outer waters": -55.3}, "species": [{"species": "[Cu(C₂H₃N₃)(OH)]", "spin": "singlet", "coordination_number": 2, "shape": "linear", "opposite_each_other": ["OH and ring N (like atom 3) of C₂H₃N₃"], "bonds_to_the_centre": [{"donor": "ring N (like atom 3) of C₂H₃N₃", "B3LYP-D4_lengths_Å": [1.892], "ωB97M-V_bond_orders": [0.27]}, {"donor": "OH", "B3LYP-D4_lengths_Å": [1.842], "ωB97M-V_bond_orders": [0.3]}], "ωB97M-V_charges_e": {"Cu": 0.68, "C₂H₃N₃": 0.14, "OH": -0.82}, "the_ligands'_movable_protons_are_on": {"ring N (like atom 1)": 1}, "most_positive_proton": {"on": "N", "ωB97M-V_charge_e": 0.39, "B3LYP-D4_bond_length_Å": 1.021}, "ωB97M-V_levels_eV": {"highest filled": -8.949, "lowest empty": 0.84}, "ωB97M-V_dipole_D": 11.08, "ωB97M-V_SMD_solvation_energy_kJ_per_mol": -107.2, "CCSD_T1_diagnostic": 0.019, "B3LYP-D4_zero_point_energy_kJ_per_mol": 194.3, "symmetry_number": 1, "searched": {"relaxations by the learned potential": 528, "constitutions ranked by DFT": 40, "forms that DFT began to relax": 12}, "other_forms": [{"form": "[Cu(C₂H₂N₃)(H₂O)]", "spin": "singlet", "shape": "linear", "donors": {"ring N (like atom 1) of C₂H₂N₃": 1, "H₂O": 1}, "free_energy_above_it_with_no_outer_waters_kJ_per_mol": {"ωB97M-V": -3.1, "PBE0-D3(BJ)": 0.3, "r²SCAN-D4": 5.9, "LC-ωPBE-D3(BJ)": 5.5}}, {"form": "[Cu(C₂H₃N₃)(OH)]", "spin": "singlet", "shape": "linear", "donors": {"ring N (like atom 1) of C₂H₃N₃": 1, "OH": 1}, "the_ligands'_movable_protons_are_on": {"ring N (like atom 3)": 1}, "free_energy_above_it_with_no_outer_waters_kJ_per_mol": {"ωB97M-V": 5.2, "PBE0-D3(BJ)": 5.8, "r²SCAN-D4": 4.1, "LC-ωPBE-D3(BJ)": 6.0}}], "forms_compared_with_outer_waters": {"about": "Each is from its own search, and as DFT left it. Their free energies are by ωB97M-V and the learned potential's vibrations, and are unsure by about 10 kJ/mol. ", "forms": [{"form": "[Cu(C₂H₃N₃)(OH)]", "spin": "singlet", "shape": "linear", "donors": {"ring N (like atom 3) of C₂H₃N₃": 1, "OH": 1}, "the_ligands'_movable_protons_are_on": {"ring N (like atom 1)": 1}, "free_energy_kJ_per_mol": 0}, {"form": "[Cu(C₂H₂N₃)(H₂O)₂]", "spin": "singlet", "shape": "T-shaped", "donors": {"ring N (like atom 1) of C₂H₂N₃": 1, "H₂O": 2}, "free_energy_kJ_per_mol": 2}, {"form": "[Cu(C₂H₂N₃)(H₂O)]", "spin": "singlet", "shape": "linear", "donors": {"ring N (like atom 1) of C₂H₂N₃": 1, "H₂O": 1}, "free_energy_kJ_per_mol": 3}]}, "its_clusters_with_outer_waters": [{"hydrogen_bonds_given_to_the_outer_waters": 2, "hydrogen_bonds_taken_from_them": 3, "ωB97M-V_charge_on_them_e": -0.17, "B3LYP-D4_bonds_to_the_centre_Å": {"ring N (like atom 3) of C₂H₃N₃": [1.888], "OH": [1.848]}, "ωB97M-V_chemical_potential_less_that_with_no_outer_waters_kJ_per_mol": 4.9}]}, {"species": "C₂H₂N₃⁻", "spin": "singlet", "ωB97M-V_most_negative_donor's_charge_e": -0.59, "ωB97M-V_levels_eV": {"highest filled": -8.718, "lowest empty": 1.542}, "ωB97M-V_dipole_D": 2.23, "ωB97M-V_SMD_solvation_energy_kJ_per_mol": -270.0, "CCSD_T1_diagnostic": 0.0133, "B3LYP-D4_zero_point_energy_kJ_per_mol": 122.0, "symmetry_number": 2, "searched": {"relaxations by the learned potential": 132, "constitutions ranked by DFT": 1, "forms that DFT began to relax": 1}, "its_clusters_with_outer_waters": [{"hydrogen_bonds_given_to_the_outer_waters": 0, "hydrogen_bonds_taken_from_them": 5, "ωB97M-V_charge_on_them_e": -0.41, "ωB97M-V_chemical_potential_less_that_with_no_outer_waters_kJ_per_mol": -3.3}, {"hydrogen_bonds_given_to_the_outer_waters": 0, "hydrogen_bonds_taken_from_them": 5, "ωB97M-V_charge_on_them_e": -0.39, "ωB97M-V_chemical_potential_less_that_with_no_outer_waters_kJ_per_mol": -5.6}, {"hydrogen_bonds_given_to_the_outer_waters": 0, "hydrogen_bonds_taken_from_them": 5, "ωB97M-V_charge_on_them_e": -0.4, "ωB97M-V_chemical_potential_less_that_with_no_outer_waters_kJ_per_mol": -9.1}]}, {"species": "[Cu(C₂H₂N₃)₂]⁻", "spin": "singlet", "coordination_number": 2, "shape": "linear", "bonds_to_the_centre": [{"donor": "ring N (like atom 1) of C₂H₂N₃", "B3LYP-D4_lengths_Å": [1.88, 1.88], "ωB97M-V_bond_orders": [0.29, 0.29]}], "ωB97M-V_charges_e": {"Cu": 0.65, "C₂H₂N₃, on average": -0.83}, "ωB97M-V_levels_eV": {"highest filled": -8.853, "lowest empty": 1.083}, "ωB97M-V_dipole_D": 2.82, "ωB97M-V_SMD_solvation_energy_kJ_per_mol": -218.6, "CCSD_T1_diagnostic": 0.0165, "B3LYP-D4_zero_point_energy_kJ_per_mol": 256.4, "symmetry_number": 2, "searched": {"relaxations by the learned potential": 792, "constitutions ranked by DFT": 45, "forms that DFT began to relax": 14}, "other_forms": [{"form": "[Cu(C₂H₂N₃)₂]⁻", "spin": "singlet", "shape": "linear", "donors": {"ring N (like atom 3) of C₂H₂N₃": 1, "ring N (like atom 1) of C₂H₂N₃": 1}, "free_energy_above_it_with_no_outer_waters_kJ_per_mol": {"ωB97M-V": 3.7, "PBE0-D3(BJ)": 4.0, "r²SCAN-D4": 5.2, "LC-ωPBE-D3(BJ)": 3.7}}], "B3LYP-D4_harmonic_wavenumbers_cm⁻¹": "7 42 43 123 153 216 218 244 376 671 673 697 699 880 883 890 891 984 984 1022 1022 1108 1110 1187 1188 1213 1216 1306 1307 1332 1334 1420 1422 1527 1527 3232 3233 3244 3244", "B3LYP-D4_atoms_Å": "Cu 0.000 0.000 0.000; C 2.646 -2.705 -1.142; N 3.564 -1.856 -0.615; C 2.798 -0.850 -0.170; N 1.494 -1.066 -0.407; N 1.393 -2.275 -1.041; H 2.901 -3.657 -1.610; H 3.165 0.047 0.328; C -3.503 1.788 0.397; N -2.850 2.615 1.251; C -1.603 2.124 1.224; N -1.495 1.064 0.407; N -2.734 0.843 -0.133; H -4.563 1.879 0.159; H -0.759 2.520 1.789", "forms_compared_with_outer_waters": {"about": "Each is from its own search, and as DFT left it. Their free energies are by ωB97M-V and the learned potential's vibrations, and are unsure by about 10 kJ/mol. ", "forms": [{"form": "[Cu(C₂H₂N₃)₂]⁻", "spin": "singlet", "shape": "linear", "donors": {"ring N (like atom 1) of C₂H₂N₃": 2}, "free_energy_kJ_per_mol": 0}, {"form": "[Cu(C₂H₂N₃)₂]⁻", "spin": "singlet", "shape": "linear", "donors": {"ring N (like atom 3) of C₂H₂N₃": 1, "ring N (like atom 1) of C₂H₂N₃": 1}, "free_energy_kJ_per_mol": 9}]}, "its_clusters_with_outer_waters": [{"hydrogen_bonds_given_to_the_outer_waters": 0, "hydrogen_bonds_taken_from_them": 7, "ωB97M-V_charge_on_them_e": -0.44, "B3LYP-D4_bonds_to_the_centre_Å": {"ring N (like atom 1) of C₂H₂N₃": [1.879, 1.879]}, "ωB97M-V_chemical_potential_less_that_with_no_outer_waters_kJ_per_mol": -4.0}], "the_first_cluster's_B3LYP-D4_atoms_Å": "Cu 0.000 0.000 0.000; C 2.450 -1.739 -2.553; N 2.964 -2.356 -1.466; C 2.271 -1.810 -0.452; N 1.385 -0.911 -0.884; N 1.495 -0.865 -2.249; H 2.768 -1.933 -3.577; H 2.396 -2.067 0.599; C -3.501 1.097 1.446; N -2.974 2.343 1.472; C -1.710 2.143 1.059; N -1.473 0.859 0.790; N -2.635 0.176 1.039; H -4.529 0.860 1.721; H -0.962 2.926 0.940; O -1.099 -2.374 -2.605; H -0.902 -2.961 -1.830; H -0.317 -1.795 -2.676; O -2.160 -2.527 1.552; H -2.376 -1.574 1.368; H -1.712 -2.520 2.411; O -0.804 -3.942 -0.416; H 0.042 -4.304 -0.068; H -1.216 -3.433 0.319; O -3.665 5.034 1.997; H -3.482 4.070 1.861; H -3.442 5.438 1.132; O 0.249 1.387 -3.267; H 0.709 0.559 -2.956; H 0.741 2.114 -2.857; O 3.766 -4.921 -1.008; H 4.594 -4.934 -0.506; H 3.605 -3.957 -1.229; O 1.522 -5.100 0.595; H 1.345 -6.037 0.769; H 2.341 -5.094 0.039; O -2.453 1.547 -2.761; H -1.474 1.494 -2.888; H -2.724 0.673 -2.379; O -2.968 5.944 -0.639; H -3.591 6.583 -1.016; H -3.246 5.069 -1.007; O -3.811 3.427 -1.312; H -3.757 3.106 -0.395; H -3.258 2.788 -1.827; O -3.190 -0.854 -1.679; H -2.433 -1.420 -1.973; H -3.040 -0.685 -0.728; O -3.745 2.056 -5.130; H -4.385 2.750 -4.912; H -3.283 1.867 -4.276"}], "run_times": ["a search by a learned potential (OrbMol-v2, with a cheap continuum), with single points by B3LYP-D4 in C-PCM water in PySCF, 3 runs (3 to 14 atoms): 18 to 196 s each on 8 vCPUs (AMD EPYC).", "relaxation of the likeliest forms by B3LYP-D4 in C-PCM water, in PySCF, 5 runs (11 to 21 atoms): 53 to 595 s each on 8 vCPUs (AMD EPYC).", "a search by a learned potential (OrbMol-v2, with a cheap continuum), with single points and forces by B3LYP-D4 in C-PCM water in PySCF, 2 runs (14 to 17 atoms): 366 to 382 s each on 8 vCPUs (AMD EPYC).", "relaxation of the likeliest forms by B3LYP-D4 in C-PCM water, in PySCF, 2 runs (3 to 7 atoms): 17 to 32 s each on 4 vCPUs (AMD EPYC).", "vibrations by B3LYP-D4 in C-PCM water, in PySCF, 5 runs (3 to 11 atoms): 5 to 265 s each on 4 vCPUs (AMD EPYC).", "def2-TZVPD single points in PySCF, in four functionals in SMD water, and in ωB97M-V also in C-PCM and a vacuum, 9 runs (3 to 15 atoms): 11 to 697 s each on 4 vCPUs (AMD EPYC).", "a search for forms with more bound waters by a learned potential (OrbMol-v2, with a cheap continuum), with single points by B3LYP-D4 in C-PCM water in PySCF, 2 runs (17 to 21 atoms): 78 to 114 s each on 8 vCPUs (AMD EPYC, Intel Xeon).", "a search of outer waters by a learned potential (OrbMol-v2, with a cheap continuum), 9 runs (43 to 57 atoms): 525 to 1,325 s each on 32 vCPUs (AMD EPYC, Intel Xeon).", "relaxation with outer waters by B3LYP-D4 in C-PCM water, in PySCF, 9 runs (43 to 57 atoms): 467 to 1,854 s each on 16 vCPUs (AMD EPYC, Intel Xeon).", "def2-TZVPD single points in PySCF, in three functionals in SMD water, 6 runs (43 to 50 atoms): 516 to 1,194 s each on 16 vCPUs (AMD EPYC, Intel Xeon).", "vibrations with outer waters by B3LYP-D4 in C-PCM water, in PySCF, 7 runs (43 to 51 atoms): 1,022 to 2,322 s each on 32 vCPUs (AMD EPYC, Intel Xeon).", "a search by a learned potential (OrbMol-v2, with a cheap continuum), with single points by B3LYP-D4 in C-PCM water in PySCF (21 atoms): 280 s on 16 vCPUs (AMD EPYC).", "a search by a learned potential (OrbMol-v2, with a cheap continuum), with single points and forces by B3LYP-D4 in C-PCM water in PySCF, 2 runs (21 atoms): 244 to 509 s each on 16 vCPUs (Intel Xeon).", "vibrations by B3LYP-D4 in C-PCM water, in PySCF, 2 runs (15 atoms): 183 to 210 s each on 16 vCPUs (AMD EPYC).", "def2-TZVPD single points in PySCF, in three functionals in SMD water, 3 runs (51 to 57 atoms): 615 to 1,193 s each on 32 vCPUs (AMD EPYC)."]}